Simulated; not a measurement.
{"material": "amorphous Hf₀.₆Sc₀.₄O₁.₃₁N₀.₃₃ on GaN", "family": "amorphous insulators on GaN and silicon carbide", "design": {"channel": "GaN", "host": "Hf", "guest": "Sc", "share": 0.4, "nitrogen": 0.2}, "what": "one periodic stack of amorphous Hf₀.₆Sc₀.₄O₁.₃₁N₀.₃₃ and GaN(0001), with two interfaces", "formula": "Ga120Hf25Sc17H18N135O62", "method": "Quenched from the melt with the learned potential PET-MAD, and partly relaxed in r²SCAN with the channel's inner planes held. The barriers use this stack's line-up, HSE06 edges for the channel, and dielectric-dependent PBE0 edges for the vibrating glass. The channel is two mirrored halves, whose backs are capped with hydrogen and face each other across a gap.", "check_against_measurements": {"summary": "Barriers for holes were compared with 18 photoemission values from three groups, mostly of simple oxides on GaN. A change of insulator within one group's values was 0.63 eV off, against 1.03 eV for predicting no change, but among the metal oxides alone it was hardly better than predicting no change. Barriers for electrons failed the same check (1.6 eV off, no better than no change), and oxynitrides, the interface's own dipole and the other properties are unchecked.", "properties": {"barrier for holes": {"bar": "missed, with an error in a change of 0.63 eV, where 0.5 was allowed and predicting no change gives 1.03", "least_change_taken_as_resolved": "0.65 eV"}}, "failed": {"barrier for electrons": "an error in a change of 1.63 eV, against a bar of 0.50 and 1.60 for predicting no change"}}, "known_limit": "Against 12 measured cases on GaN and SiC, ten of this method's conduction edges were within about 0.8 eV, as often high as low. MgO's was about 3 eV too low, and that of an oxide of Al and Ti 1.5 eV too high. So a change in the barrier for electrons between insulators was no better than predicting none.", "caveats": ["By our own rule, a cell is partly crystallised if its cations' strongest Bragg peak is over half a perfect crystal's. Glassy ones have 0.15 to 0.4 of it, and some lie between.", "The hybrid's gaps of these glasses can miss those of real films by about 2 eV either way. Silica's is 9.9 eV against a measured 8.9 (Afanas'ev and Stesmans, 2000), and MgO's barriers on GaN are 2.3 eV for holes and 0.1 for electrons, against a measured 1.2 and 2.8 (Supardan and colleagues, 2019)."], "against_photoemission": "This very pair wasn't compared. In the check's HfO₂ on GaN, the barrier for holes is 0.31 eV above the median of 2 series of measurements (whose values span 1.3 eV). Nitrogen moves the valence edge, and this design may miss by another amount.", "quench_ps": 13.8, "partly_crystallised": false, "strongest_bragg_peak_of_the_cations": 0.22, "barriers_ev": {"electrons": 1.089, "holes": 0.34}, "r2scan_gap_at_one_k_point_ev": 1.956, "largest_force_left_ev_angstrom": 0.077, "structure_from_learned_potential": {"lattice_angstrom": [[9.567, 5.524, 0.0], [-9.567, 5.524, 0.0], [0.0, 0.0, 44.516]], "sites_fractional": [["Ga", 0.9946, 0.492, 0.6301], ["Ga", 0.1611, 0.829, 0.6292], ["Ga", 0.9975, 0.0016, 0.6269], ["Ga", 0.1682, 0.3366, 0.6278], ["Ga", 0.3296, 0.6642, 0.6301], ["Ga", 0.3256, 0.1642, 0.6304], ["Ga", 0.499, 0.4987, 0.6301], ["Ga", 0.6629, 0.8303, 0.6293], ["Ga", 0.4925, 0.0, 0.6312], ["Ga", 0.6676, 0.3343, 0.6342], ["Ga", 0.8311, 0.6683, 0.6291], ["Ga", 0.824, 0.1591, 0.6299], ["N", 0.1607, 0.6609, 0.616], ["N", 0.3277, 0.9979, 0.6159], ["N", 0.1648, 0.168, 0.6144], ["N", 0.3352, 0.5022, 0.6148], ["N", 0.4961, 0.8342, 0.617], ["N", 0.4986, 0.3294, 0.6179], ["N", 0.6631, 0.665, 0.615], ["N", 0.8275, 0.9974, 0.6147], ["N", 0.6596, 0.1665, 0.6168], ["N", 0.831, 0.4992, 0.6168], ["N", 0.9982, 0.8334, 0.6152], ["N", 0.9942, 0.3264, 0.6161], ["Ga", 0.166, 0.6657, 0.5719], ["Ga", 0.333, 1.0, 0.572], ["Ga", 0.1671, 0.1671, 0.571], ["Ga", 0.3343, 0.5008, 0.5714], ["Ga", 0.4995, 0.8337, 0.5723], ["Ga", 0.5005, 0.3327, 0.5729], ["Ga", 0.666, 0.6664, 0.5715], ["Ga", 0.8322, 0.9999, 0.5712], ["Ga", 0.6653, 0.1672, 0.5725], ["Ga", 0.8326, 0.4993, 0.5724], ["Ga", 0.9999, 0.833, 0.5713], ["Ga", 0.999, 0.3323, 0.5718], ["N", 0.0, 0.5, 0.5576], ["N", 0.1667, 0.8333, 0.5576], ["N", 0.0, 0.0, 0.5576], ["N", 0.1667, 0.3333, 0.5576], ["N", 0.3333, 0.6667, 0.5576], ["N", 0.3333, 0.1667, 0.5576], ["N", 0.5, 0.5, 0.5576], ["N", 0.6667, 0.8333, 0.5576], ["N", 0.5, 0.0, 0.5576], ["N", 0.6667, 0.3333, 0.5576], ["N", 0.8333, 0.6667, 0.5576], ["N", 0.8333, 0.1667, 0.5576], ["Ga", 0.0, 0.5, 0.5136], ["Ga", 0.1667, 0.8333, 0.5136], ["Ga", 0.0, 0.0, 0.5136], ["Ga", 0.1667, 0.3333, 0.5136], ["Ga", 0.3333, 0.6667, 0.5136], ["Ga", 0.3333, 0.1667, 0.5136], ["Ga", 0.5, 0.5, 0.5136], ["Ga", 0.6667, 0.8333, 0.5136], ["Ga", 0.5, 0.0, 0.5136], ["Ga", 0.6667, 0.3333, 0.5136], ["Ga", 0.8333, 0.6667, 0.5136], ["Ga", 0.8333, 0.1667, 0.5136], ["N", 0.1667, 0.6667, 0.4992], ["N", 0.3333, 1.0, 0.4992], ["N", 0.1667, 0.1667, 0.4992], ["N", 0.3333, 0.5, 0.4992], ["N", 0.5, 0.8333, 0.4992], ["N", 0.5, 0.3333, 0.4992], ["N", 0.6667, 0.6667, 0.4992], ["N", 0.8333, 1.0, 0.4992], ["N", 0.6667, 0.1667, 0.4992], ["N", 0.8333, 0.5, 0.4992], ["N", 0.0, 0.8333, 0.4992], ["N", 1.0, 0.3333, 0.4992], ["Ga", 0.1667, 0.6667, 0.4553], ["Ga", 0.3333, 1.0, 0.4553], ["Ga", 0.1667, 0.1667, 0.4553], ["Ga", 0.3333, 0.5, 0.4553], ["Ga", 0.5, 0.8333, 0.4553], ["Ga", 0.5, 0.3333, 0.4553], ["Ga", 0.6667, 0.6667, 0.4553], ["Ga", 0.8333, 1.0, 0.4553], ["Ga", 0.6667, 0.1667, 0.4553], ["Ga", 0.8333, 0.5, 0.4553], ["Ga", 0.0, 0.8333, 0.4553], ["Ga", 1.0, 0.3333, 0.4553], ["N", 0.0, 0.5, 0.4409], ["N", 0.1667, 0.8333, 0.4409], ["N", 0.0, 0.0, 0.4409], ["N", 0.1667, 0.3333, 0.4409], ["N", 0.3333, 0.6667, 0.4409], ["N", 0.3333, 0.1667, 0.4409], ["N", 0.5, 0.5, 0.4409], ["N", 0.6667, 0.8333, 0.4409], ["N", 0.5, 0.0, 0.4409], ["N", 0.6667, 0.3333, 0.4409], ["N", 0.8333, 0.6667, 0.4409], ["N", 0.8333, 0.1667, 0.4409], ["Ga", 0.0, 0.5, 0.3969], ["Ga", 0.1667, 0.8333, 0.3969], ["Ga", 0.0, 0.0, 0.3969], ["Ga", 0.1667, 0.3333, 0.3969], ["Ga", 0.3333, 0.6667, 0.3969], ["Ga", 0.3333, 0.1667, 0.3969], ["Ga", 0.5, 0.5, 0.3969], ["Ga", 0.6667, 0.8333, 0.3969], ["Ga", 0.5, 0.0, 0.3969], ["Ga", 0.6667, 0.3333, 0.3969], ["Ga", 0.8333, 0.6667, 0.3969], ["Ga", 0.8333, 0.1667, 0.3969], ["N", 0.1667, 0.6667, 0.3825], ["N", 0.3333, 1.0, 0.3825], ["N", 0.1667, 0.1667, 0.3825], ["N", 0.3333, 0.5, 0.3825], ["N", 0.5, 0.8333, 0.3825], ["N", 0.5, 0.3333, 0.3825], ["N", 0.6667, 0.6667, 0.3825], ["N", 0.8333, 1.0, 0.3825], ["N", 0.6667, 0.1667, 0.3825], ["N", 0.8333, 0.5, 0.3825], ["N", 0.0, 0.8333, 0.3825], ["N", 1.0, 0.3333, 0.3825], ["H", 0.3333, 1.0, 0.3596], ["H", 0.1667, 0.1667, 0.3596], ["H", 0.3333, 0.5, 0.3596], ["H", 0.5, 0.8333, 0.3596], ["H", 0.6667, 0.6667, 0.3596], ["H", 0.6667, 0.1667, 0.3596], ["H", 0.8333, 0.5, 0.3596], ["H", 0.0, 0.8333, 0.3596], ["H", 1.0, 0.3333, 0.3596], ["Ga", 0.9996, 0.4991, 0.9987], ["Ga", 0.1661, 0.8289, 0.9996], ["Ga", 0.9988, 0.9956, 0.9999], ["Ga", 0.1657, 0.3317, 0.9998], ["Ga", 0.3321, 0.6637, 0.9972], ["Ga", 0.3302, 0.1622, 0.0005], ["Ga", 0.4953, 0.495, 0.0008], ["Ga", 0.6654, 0.8286, 0.0005], ["Ga", 0.4983, 0.9959, 0.0018], ["Ga", 0.6668, 0.3327, 0.0016], ["Ga", 0.8325, 0.6617, 0.9999], ["Ga", 0.833, 0.1618, 0.001], ["N", 0.1674, 0.6635, 0.0139], ["N", 0.331, 0.9953, 0.0148], ["N", 0.1641, 0.1643, 0.0138], ["N", 0.3309, 0.4987, 0.0142], ["N", 0.4984, 0.8287, 0.0139], ["N", 0.498, 0.3306, 0.0147], ["N", 0.6642, 0.6619, 0.0144], ["N", 0.8316, 0.9945, 0.0147], ["N", 0.6664, 0.164, 0.0144], ["N", 0.8336, 0.4969, 0.015], ["N", 0.9998, 0.8298, 0.0144], ["N", 0.9988, 0.3314, 0.0141], ["Ga", 0.167, 0.6662, 0.0577], ["Ga", 0.3325, 0.9989, 0.0585], ["Ga", 0.1661, 0.1665, 0.0581], ["Ga", 0.3329, 0.5004, 0.0581], ["Ga", 0.4993, 0.8319, 0.0581], ["Ga", 0.4998, 0.3333, 0.0586], ["Ga", 0.6667, 0.6661, 0.0583], ["Ga", 0.8333, 0.9991, 0.0585], ["Ga", 0.667, 0.1665, 0.0586], ["Ga", 0.8341, 0.5, 0.0585], ["Ga", 0.0002, 0.8329, 0.0581], ["Ga", 0.0002, 0.3338, 0.0581], ["N", 0.0, 0.5, 0.0727], ["N", 0.1667, 0.8333, 0.0727], ["N", 0.0, 0.0, 0.0727], ["N", 0.1667, 0.3333, 0.0727], ["N", 0.3333, 0.6667, 0.0727], ["N", 0.3333, 0.1667, 0.0727], ["N", 0.5, 0.5, 0.0727], ["N", 0.6667, 0.8333, 0.0727], ["N", 0.5, 0.0, 0.0727], ["N", 0.6667, 0.3333, 0.0727], ["N", 0.8333, 0.6667, 0.0727], ["N", 0.8333, 0.1667, 0.0727], ["Ga", 0.0, 0.5, 0.1167], ["Ga", 0.1667, 0.8333, 0.1167], ["Ga", 0.0, 0.0, 0.1167], ["Ga", 0.1667, 0.3333, 0.1167], ["Ga", 0.3333, 0.6667, 0.1167], ["Ga", 0.3333, 0.1667, 0.1167], ["Ga", 0.5, 0.5, 0.1167], ["Ga", 0.6667, 0.8333, 0.1167], ["Ga", 0.5, 0.0, 0.1167], ["Ga", 0.6667, 0.3333, 0.1167], ["Ga", 0.8333, 0.6667, 0.1167], ["Ga", 0.8333, 0.1667, 0.1167], ["N", 0.1667, 0.6667, 0.1311], ["N", 0.3333, 1.0, 0.1311], ["N", 0.1667, 0.1667, 0.1311], ["N", 0.3333, 0.5, 0.1311], ["N", 0.5, 0.8333, 0.1311], ["N", 0.5, 0.3333, 0.1311], ["N", 0.6667, 0.6667, 0.1311], ["N", 0.8333, 1.0, 0.1311], ["N", 0.6667, 0.1667, 0.1311], ["N", 0.8333, 0.5, 0.1311], ["N", 0.0, 0.8333, 0.1311], ["N", 1.0, 0.3333, 0.1311], ["Ga", 0.1667, 0.6667, 0.175], ["Ga", 0.3333, 1.0, 0.175], ["Ga", 0.1667, 0.1667, 0.175], ["Ga", 0.3333, 0.5, 0.175], ["Ga", 0.5, 0.8333, 0.175], ["Ga", 0.5, 0.3333, 0.175], ["Ga", 0.6667, 0.6667, 0.175], ["Ga", 0.8333, 1.0, 0.175], ["Ga", 0.6667, 0.1667, 0.175], ["Ga", 0.8333, 0.5, 0.175], ["Ga", 0.0, 0.8333, 0.175], ["Ga", 1.0, 0.3333, 0.175], ["N", 0.0, 0.5, 0.1894], ["N", 0.1667, 0.8333, 0.1894], ["N", 0.0, 0.0, 0.1894], ["N", 0.1667, 0.3333, 0.1894], ["N", 0.3333, 0.6667, 0.1894], ["N", 0.3333, 0.1667, 0.1894], ["N", 0.5, 0.5, 0.1894], ["N", 0.6667, 0.8333, 0.1894], ["N", 0.5, 0.0, 0.1894], ["N", 0.6667, 0.3333, 0.1894], ["N", 0.8333, 0.6667, 0.1894], ["N", 0.8333, 0.1667, 0.1894], ["Ga", 0.0, 0.5, 0.2334], ["Ga", 0.1667, 0.8333, 0.2334], ["Ga", 0.0, 0.0, 0.2334], ["Ga", 0.1667, 0.3333, 0.2334], ["Ga", 0.3333, 0.6667, 0.2334], ["Ga", 0.3333, 0.1667, 0.2334], ["Ga", 0.5, 0.5, 0.2334], ["Ga", 0.6667, 0.8333, 0.2334], ["Ga", 0.5, 0.0, 0.2334], ["Ga", 0.6667, 0.3333, 0.2334], ["Ga", 0.8333, 0.6667, 0.2334], ["Ga", 0.8333, 0.1667, 0.2334], ["N", 0.1667, 0.6667, 0.2477], ["N", 0.3333, 1.0, 0.2477], ["N", 0.1667, 0.1667, 0.2477], ["N", 0.3333, 0.5, 0.2477], ["N", 0.5, 0.8333, 0.2477], ["N", 0.5, 0.3333, 0.2477], ["N", 0.6667, 0.6667, 0.2477], ["N", 0.8333, 1.0, 0.2477], ["N", 0.6667, 0.1667, 0.2477], ["N", 0.8333, 0.5, 0.2477], ["N", 0.0, 0.8333, 0.2477], ["N", 1.0, 0.3333, 0.2477], ["H", 0.3333, 1.0, 0.2707], ["H", 0.1667, 0.1667, 0.2707], ["H", 0.3333, 0.5, 0.2707], ["H", 0.5, 0.8333, 0.2707], ["H", 0.6667, 0.6667, 0.2707], ["H", 0.6667, 0.1667, 0.2707], ["H", 0.8333, 0.5, 0.2707], ["H", 0.0, 0.8333, 0.2707], ["H", 1.0, 0.3333, 0.2707], ["O", 0.7806, 0.1437, 0.671], ["O", 0.5825, 0.5745, 0.7871], ["O", 0.8704, 0.4417, 0.8022], ["Hf", 0.3179, 0.7313, 0.7586], ["N", 0.6802, 0.9436, 0.9034], ["N", 0.8337, 0.3241, 0.9069], ["Sc", 0.6809, 0.5328, 0.6976], ["Hf", 0.4977, 0.1651, 0.9386], ["N", 0.2191, 0.5581, 0.726], ["Hf", 0.8377, 0.3019, 0.6988], ["Sc", 0.1946, 0.1357, 0.7565], ["N", 0.8204, 0.6481, 0.9578], ["Hf", 0.5, 0.8533, 0.9301], ["Hf", 0.8406, 0.4937, 0.7579], ["N", 0.3347, 0.6702, 0.9538], ["O", 0.0618, 0.6857, 0.8444], ["O", 0.8848, 0.6786, 0.7772], ["Hf", 0.6585, 0.643, 0.9364], ["Sc", 0.6278, 0.7568, 0.7498], ["Sc", 0.9452, 0.7481, 0.8705], ["N", 0.2556, 0.317, 0.7282], ["O", 0.5033, 0.7236, 0.8432], ["O", 0.1983, 0.4998, 0.7855], ["Hf", 0.1677, 0.6659, 0.93], ["O", 0.979, 0.6537, 0.9075], ["Hf", 0.6776, 0.8012, 0.8724], ["O", 0.1524, 0.8117, 0.9575], ["N", 0.2471, 0.0502, 0.7899], ["O", 0.8212, 0.6896, 0.6701], ["Sc", 0.9976, 0.8232, 0.9362], ["O", 0.5088, 0.5045, 0.6718], ["Sc", 0.7733, 0.7207, 0.8055], ["O", 0.1689, 0.348, 0.9577], ["Hf", 0.0717, 0.5555, 0.8139], ["O", 0.4239, 0.4138, 0.8404], ["O", 0.5509, 0.2652, 0.7904], ["O", 0.6475, 0.4832, 0.9086], ["O", 0.0842, 0.9802, 0.7244], ["O", 0.7666, 0.9481, 0.7242], ["O", 0.7055, 0.364, 0.6763], ["O", 0.2806, 0.1317, 0.6716], ["O", 0.979, 0.2236, 0.7147], ["O", 0.2947, 0.3442, 0.8949], ["O", 0.6597, 0.3256, 0.9591], ["Sc", 0.6047, 0.919, 0.8112], ["Sc", 0.4924, 0.3725, 0.8796], ["Hf", 0.1331, 0.6424, 0.6966], ["O", 0.2391, 0.8249, 0.7264], ["O", 0.7054, 0.1297, 0.7883], ["O", 0.9119, 0.2925, 0.8469], ["Sc", 0.714, 0.261, 0.8219], ["O", 0.2168, 0.5214, 0.8406], ["Hf", 0.1858, 0.8819, 0.8177], ["N", 0.7655, 0.8999, 0.7865], ["O", 0.9929, 0.8822, 0.8253], ["O", 0.9863, 0.9751, 0.9583], ["O", 0.7533, 0.6812, 0.8508], ["N", 0.7885, 0.9746, 0.846], ["O", 0.3313, 0.3398, 0.7873], ["O", 0.4659, 0.9949, 0.6742], ["Hf", 0.3197, 0.4865, 0.9294], ["Hf", 0.3053, 0.9954, 0.6961], ["O", 0.8089, 0.7918, 0.9069], ["O", 0.3901, 0.1695, 0.8996], ["Sc", 0.049, 0.7916, 0.7479], ["O", 0.4922, 0.8118, 0.7284], ["N", 0.3407, 0.8288, 0.9013], ["O", 0.3099, 0.6432, 0.6714], ["O", 0.8514, 0.1492, 0.9595], ["Hf", 0.3864, 0.5338, 0.8105], ["O", 0.2771, 0.062, 0.8495], ["Sc", 0.8456, 0.9937, 0.9326], ["O", 0.4601, 0.715, 0.7851], ["Sc", 0.6116, 0.9568, 0.6977], ["O", 0.4808, 0.5009, 0.9583], ["N", 0.9644, 0.6079, 0.7238], ["O", 0.1638, 0.8173, 0.6711], ["Sc", 0.1829, 0.1218, 0.885], ["N", 0.9943, 0.4966, 0.956], ["O", 0.2032, 0.35, 0.6687], ["Hf", 0.1134, 0.369, 0.7478], ["O", 0.6749, 0.8426, 0.6712], ["O", 0.502, 0.0001, 0.9593], ["O", 0.7698, 0.7135, 0.7258], ["O", 0.4432, 0.9354, 0.7776], ["O", 0.6617, 0.8222, 0.9575], ["Hf", 0.9827, 0.3196, 0.9344], ["O", 0.6151, 0.0734, 0.8461], ["Hf", 0.7696, 0.1367, 0.8817], ["Sc", 0.1274, 0.1788, 0.6932], ["O", 0.5007, 0.6565, 0.9056], ["O", 0.3448, 0.8661, 0.8398], ["O", 0.6557, 0.4106, 0.7372], ["O", 0.0234, 0.1677, 0.7756], ["O", 0.5425, 0.2576, 0.8491], ["Hf", 0.8227, 0.4761, 0.9302], ["O", 0.6702, 0.1332, 0.7266], ["O", 0.9067, 0.3517, 0.7468], ["O", 0.3398, 0.1518, 0.96], ["O", 0.1163, 0.1872, 0.8453], ["N", 0.1636, 0.4997, 0.9037], ["Hf", 0.9513, 0.0392, 0.8181], ["O", 0.5081, 0.561, 0.7273], ["O", 0.9944, 0.4655, 0.6726], ["N", 0.9762, 0.1748, 0.9005], ["O", 0.578, 0.1039, 0.9033], ["O", 0.3898, 0.1269, 0.7323], ["N", 0.1509, 0.7244, 0.7854], ["Hf", 0.4358, 0.0365, 0.8702], ["Sc", 0.827, 0.0999, 0.7554], ["Hf", 0.8436, 0.8606, 0.6942], ["O", 0.073, 0.9241, 0.8944], ["Hf", 0.3805, 0.2261, 0.8174], ["O", 0.988, 0.0135, 0.6681], ["Sc", 0.3275, 0.7028, 0.8664], ["Hf", 0.3463, 0.5048, 0.6972], ["Sc", 0.4875, 0.4158, 0.7554], ["Hf", 0.5311, 0.1181, 0.7598], ["Hf", 0.091, 0.3362, 0.8698]]}, "structure_after_r2scan": {"lattice_angstrom": [[9.567, 5.524, 0.0], [-9.567, 5.524, 0.0], [0.0, 0.0, 44.516]], "sites_fractional": [["Ga", 0.9966, 0.4939, 0.6311], ["Ga", 0.164, 0.8312, 0.6295], ["Ga", 0.9987, 0.0022, 0.6273], ["Ga", 0.1697, 0.3378, 0.6282], ["Ga", 0.3319, 0.6654, 0.6309], ["Ga", 0.3275, 0.1657, 0.6308], ["Ga", 0.5001, 0.5001, 0.6301], ["Ga", 0.6676, 0.8315, 0.6301], ["Ga", 0.4963, 0.0014, 0.6312], ["Ga", 0.6692, 0.3352, 0.6341], ["Ga", 0.8329, 0.6686, 0.6295], ["Ga", 0.8266, 0.1607, 0.6299], ["N", 0.1628, 0.6625, 0.6164], ["N", 0.3306, 0.9997, 0.6161], ["N", 0.1664, 0.1692, 0.6146], ["N", 0.3364, 0.5034, 0.6148], ["N", 0.4994, 0.8351, 0.6174], ["N", 0.5001, 0.3307, 0.6178], ["N", 0.6655, 0.6659, 0.6151], ["N", 0.8298, 0.9988, 0.6146], ["N", 0.6622, 0.1679, 0.6166], ["N", 0.8333, 0.5001, 0.6169], ["N", 0.0001, 0.8342, 0.6153], ["N", 0.9963, 0.3289, 0.6163], ["Ga", 0.166, 0.6657, 0.5723], ["Ga", 0.3334, 0.0003, 0.5722], ["Ga", 0.1673, 0.1673, 0.5713], ["Ga", 0.3344, 0.501, 0.5716], ["Ga", 0.5, 0.8338, 0.5727], ["Ga", 0.5007, 0.3328, 0.573], ["Ga", 0.6664, 0.6667, 0.5718], ["Ga", 0.8324, 1.0, 0.5714], ["Ga", 0.6656, 0.1673, 0.5726], ["Ga", 0.833, 0.4995, 0.5727], ["Ga", 0.0, 0.833, 0.5716], ["Ga", 0.9993, 0.3327, 0.5721], ["N", 0.0, 0.5, 0.5576], ["N", 0.1667, 0.8333, 0.5576], ["N", 0.0, 0.0, 0.5576], ["N", 0.1667, 0.3333, 0.5576], ["N", 0.3333, 0.6667, 0.5576], ["N", 0.3333, 0.1667, 0.5576], ["N", 0.5, 0.5, 0.5576], ["N", 0.6667, 0.8333, 0.5576], ["N", 0.5, 0.0, 0.5576], ["N", 0.6667, 0.3333, 0.5576], ["N", 0.8333, 0.6667, 0.5576], ["N", 0.8333, 0.1667, 0.5576], ["Ga", 0.0, 0.5, 0.5136], ["Ga", 0.1667, 0.8333, 0.5136], ["Ga", 0.0, 0.0, 0.5136], ["Ga", 0.1667, 0.3333, 0.5136], ["Ga", 0.3333, 0.6667, 0.5136], ["Ga", 0.3333, 0.1667, 0.5136], ["Ga", 0.5, 0.5, 0.5136], ["Ga", 0.6667, 0.8333, 0.5136], ["Ga", 0.5, 0.0, 0.5136], ["Ga", 0.6667, 0.3333, 0.5136], ["Ga", 0.8333, 0.6667, 0.5136], ["Ga", 0.8333, 0.1667, 0.5136], ["N", 0.1667, 0.6667, 0.4992], ["N", 0.3333, 1.0, 0.4992], ["N", 0.1667, 0.1667, 0.4992], ["N", 0.3333, 0.5, 0.4992], ["N", 0.5, 0.8333, 0.4992], ["N", 0.5, 0.3333, 0.4992], ["N", 0.6667, 0.6667, 0.4992], ["N", 0.8333, 1.0, 0.4992], ["N", 0.6667, 0.1667, 0.4992], ["N", 0.8333, 0.5, 0.4992], ["N", 0.0, 0.8333, 0.4992], ["N", 1.0, 0.3333, 0.4992], ["Ga", 0.1667, 0.6667, 0.4553], ["Ga", 0.3333, 1.0, 0.4553], ["Ga", 0.1667, 0.1667, 0.4553], ["Ga", 0.3333, 0.5, 0.4553], ["Ga", 0.5, 0.8333, 0.4553], ["Ga", 0.5, 0.3333, 0.4553], ["Ga", 0.6667, 0.6667, 0.4553], ["Ga", 0.8333, 1.0, 0.4553], ["Ga", 0.6667, 0.1667, 0.4553], ["Ga", 0.8333, 0.5, 0.4553], ["Ga", 0.0, 0.8333, 0.4553], ["Ga", 1.0, 0.3333, 0.4553], ["N", 0.0, 0.5, 0.4409], ["N", 0.1667, 0.8333, 0.4409], ["N", 0.0, 0.0, 0.4409], ["N", 0.1667, 0.3333, 0.4409], ["N", 0.3333, 0.6667, 0.4409], ["N", 0.3333, 0.1667, 0.4409], ["N", 0.5, 0.5, 0.4409], ["N", 0.6667, 0.8333, 0.4409], ["N", 0.5, 0.0, 0.4409], ["N", 0.6667, 0.3333, 0.4409], ["N", 0.8333, 0.6667, 0.4409], ["N", 0.8333, 0.1667, 0.4409], ["Ga", 0.0, 0.5, 0.3969], ["Ga", 0.1667, 0.8333, 0.3969], ["Ga", 0.0, 0.0, 0.3969], ["Ga", 0.1667, 0.3333, 0.3969], ["Ga", 0.3333, 0.6667, 0.3969], ["Ga", 0.3333, 0.1667, 0.3969], ["Ga", 0.5, 0.5, 0.3969], ["Ga", 0.6667, 0.8333, 0.3969], ["Ga", 0.5, 0.0, 0.3969], ["Ga", 0.6667, 0.3333, 0.3969], ["Ga", 0.8333, 0.6667, 0.3969], ["Ga", 0.8333, 0.1667, 0.3969], ["N", 0.1667, 0.6667, 0.3825], ["N", 0.3333, 1.0, 0.3825], ["N", 0.1667, 0.1667, 0.3825], ["N", 0.3333, 0.5, 0.3825], ["N", 0.5, 0.8333, 0.3825], ["N", 0.5, 0.3333, 0.3825], ["N", 0.6667, 0.6667, 0.3825], ["N", 0.8333, 1.0, 0.3825], ["N", 0.6667, 0.1667, 0.3825], ["N", 0.8333, 0.5, 0.3825], ["N", 0.0, 0.8333, 0.3825], ["N", 1.0, 0.3333, 0.3825], ["H", 0.3333, 1.0, 0.3596], ["H", 0.1667, 0.1667, 0.3596], ["H", 0.3333, 0.5, 0.3596], ["H", 0.5, 0.8333, 0.3596], ["H", 0.6667, 0.6667, 0.3596], ["H", 0.6667, 0.1667, 0.3596], ["H", 0.8333, 0.5, 0.3596], ["H", 0.0, 0.8333, 0.3596], ["H", 1.0, 0.3333, 0.3596], ["Ga", 0.0027, 0.5028, 0.9982], ["Ga", 0.1686, 0.832, 0.9998], ["Ga", 0.0018, 0.9992, 0.0003], ["Ga", 0.1692, 0.3363, 0.9996], ["Ga", 0.3358, 0.6692, 0.9966], ["Ga", 0.3333, 0.1655, 0.0005], ["Ga", 0.4988, 0.4999, 0.0008], ["Ga", 0.6681, 0.8335, 0.0], ["Ga", 0.5007, 0.9999, 0.0019], ["Ga", 0.6698, 0.3366, 0.0015], ["Ga", 0.8348, 0.6651, 0.9999], ["Ga", 0.8372, 0.1662, 0.0005], ["N", 0.1701, 0.6667, 0.0138], ["N", 0.3333, 0.9985, 0.0149], ["N", 0.1674, 0.1684, 0.0137], ["N", 0.3342, 0.5031, 0.0141], ["N", 0.5016, 0.8331, 0.014], ["N", 0.5009, 0.3345, 0.0146], ["N", 0.667, 0.6667, 0.0144], ["N", 0.8344, 0.9985, 0.0146], ["N", 0.67, 0.1679, 0.0143], ["N", 0.8364, 0.5003, 0.0149], ["N", 0.0023, 0.833, 0.0145], ["N", 0.0022, 0.3352, 0.0141], ["Ga", 0.1674, 0.6664, 0.0575], ["Ga", 0.3326, 0.9993, 0.0585], ["Ga", 0.1666, 0.1672, 0.058], ["Ga", 0.3332, 0.501, 0.0579], ["Ga", 0.4996, 0.8322, 0.058], ["Ga", 0.5001, 0.3338, 0.0584], ["Ga", 0.6669, 0.6668, 0.0581], ["Ga", 0.8333, 0.9995, 0.0583], ["Ga", 0.6675, 0.167, 0.0584], ["Ga", 0.8346, 0.5005, 0.0583], ["Ga", 0.0004, 0.8331, 0.0581], ["Ga", 0.0006, 0.3343, 0.0579], ["N", 0.0, 0.5, 0.0727], ["N", 0.1667, 0.8333, 0.0727], ["N", 0.0, 0.0, 0.0727], ["N", 0.1667, 0.3333, 0.0727], ["N", 0.3333, 0.6667, 0.0727], ["N", 0.3333, 0.1667, 0.0727], ["N", 0.5, 0.5, 0.0727], ["N", 0.6667, 0.8333, 0.0727], ["N", 0.5, 0.0, 0.0727], ["N", 0.6667, 0.3333, 0.0727], ["N", 0.8333, 0.6667, 0.0727], ["N", 0.8333, 0.1667, 0.0727], ["Ga", 0.0, 0.5, 0.1167], ["Ga", 0.1667, 0.8333, 0.1167], ["Ga", 0.0, 0.0, 0.1167], ["Ga", 0.1667, 0.3333, 0.1167], ["Ga", 0.3333, 0.6667, 0.1167], ["Ga", 0.3333, 0.1667, 0.1167], ["Ga", 0.5, 0.5, 0.1167], ["Ga", 0.6667, 0.8333, 0.1167], ["Ga", 0.5, 0.0, 0.1167], ["Ga", 0.6667, 0.3333, 0.1167], ["Ga", 0.8333, 0.6667, 0.1167], ["Ga", 0.8333, 0.1667, 0.1167], ["N", 0.1667, 0.6667, 0.1311], ["N", 0.3333, 1.0, 0.1311], ["N", 0.1667, 0.1667, 0.1311], ["N", 0.3333, 0.5, 0.1311], ["N", 0.5, 0.8333, 0.1311], ["N", 0.5, 0.3333, 0.1311], ["N", 0.6667, 0.6667, 0.1311], ["N", 0.8333, 1.0, 0.1311], ["N", 0.6667, 0.1667, 0.1311], ["N", 0.8333, 0.5, 0.1311], ["N", 0.0, 0.8333, 0.1311], ["N", 1.0, 0.3333, 0.1311], ["Ga", 0.1667, 0.6667, 0.175], ["Ga", 0.3333, 1.0, 0.175], ["Ga", 0.1667, 0.1667, 0.175], ["Ga", 0.3333, 0.5, 0.175], ["Ga", 0.5, 0.8333, 0.175], ["Ga", 0.5, 0.3333, 0.175], ["Ga", 0.6667, 0.6667, 0.175], ["Ga", 0.8333, 1.0, 0.175], ["Ga", 0.6667, 0.1667, 0.175], ["Ga", 0.8333, 0.5, 0.175], ["Ga", 0.0, 0.8333, 0.175], ["Ga", 1.0, 0.3333, 0.175], ["N", 0.0, 0.5, 0.1894], ["N", 0.1667, 0.8333, 0.1894], ["N", 0.0, 0.0, 0.1894], ["N", 0.1667, 0.3333, 0.1894], ["N", 0.3333, 0.6667, 0.1894], ["N", 0.3333, 0.1667, 0.1894], ["N", 0.5, 0.5, 0.1894], ["N", 0.6667, 0.8333, 0.1894], ["N", 0.5, 0.0, 0.1894], ["N", 0.6667, 0.3333, 0.1894], ["N", 0.8333, 0.6667, 0.1894], ["N", 0.8333, 0.1667, 0.1894], ["Ga", 0.0, 0.5, 0.2334], ["Ga", 0.1667, 0.8333, 0.2334], ["Ga", 0.0, 0.0, 0.2334], ["Ga", 0.1667, 0.3333, 0.2334], ["Ga", 0.3333, 0.6667, 0.2334], ["Ga", 0.3333, 0.1667, 0.2334], ["Ga", 0.5, 0.5, 0.2334], ["Ga", 0.6667, 0.8333, 0.2334], ["Ga", 0.5, 0.0, 0.2334], ["Ga", 0.6667, 0.3333, 0.2334], ["Ga", 0.8333, 0.6667, 0.2334], ["Ga", 0.8333, 0.1667, 0.2334], ["N", 0.1667, 0.6667, 0.2477], ["N", 0.3333, 1.0, 0.2477], ["N", 0.1667, 0.1667, 0.2477], ["N", 0.3333, 0.5, 0.2477], ["N", 0.5, 0.8333, 0.2477], ["N", 0.5, 0.3333, 0.2477], ["N", 0.6667, 0.6667, 0.2477], ["N", 0.8333, 1.0, 0.2477], ["N", 0.6667, 0.1667, 0.2477], ["N", 0.8333, 0.5, 0.2477], ["N", 0.0, 0.8333, 0.2477], ["N", 1.0, 0.3333, 0.2477], ["H", 0.3333, 1.0, 0.2707], ["H", 0.1667, 0.1667, 0.2707], ["H", 0.3333, 0.5, 0.2707], ["H", 0.5, 0.8333, 0.2707], ["H", 0.6667, 0.6667, 0.2707], ["H", 0.6667, 0.1667, 0.2707], ["H", 0.8333, 0.5, 0.2707], ["H", 0.0, 0.8333, 0.2707], ["H", 1.0, 0.3333, 0.2707], ["O", 0.7865, 0.145, 0.6707], ["O", 0.5856, 0.57, 0.7862], ["O", 0.8635, 0.4467, 0.8021], ["Hf", 0.3239, 0.7381, 0.7585], ["N", 0.699, 0.9599, 0.9029], ["N", 0.8366, 0.3275, 0.907], ["Sc", 0.6751, 0.5288, 0.6971], ["Hf", 0.5065, 0.1748, 0.9383], ["N", 0.2212, 0.5613, 0.7272], ["Hf", 0.8357, 0.2989, 0.6993], ["Sc", 0.1916, 0.1371, 0.7565], ["N", 0.8245, 0.6553, 0.9579], ["Hf", 0.5162, 0.8749, 0.9289], ["Hf", 0.8518, 0.5119, 0.7576], ["N", 0.3443, 0.6826, 0.9534], ["O", 0.0676, 0.6829, 0.8453], ["O", 0.8954, 0.6956, 0.7776], ["Hf", 0.6675, 0.6552, 0.9358], ["Sc", 0.6271, 0.7471, 0.7497], ["Sc", 0.9524, 0.7551, 0.8707], ["N", 0.2502, 0.316, 0.7278], ["O", 0.5291, 0.7532, 0.8432], ["O", 0.1794, 0.4708, 0.7883], ["Hf", 0.1801, 0.6799, 0.9288], ["O", 0.9866, 0.6608, 0.9077], ["Hf", 0.6952, 0.8173, 0.872], ["O", 0.1581, 0.8171, 0.958], ["N", 0.2221, 0.0378, 0.7911], ["O", 0.8249, 0.6855, 0.6705], ["Sc", 0.0039, 0.8291, 0.9367], ["O", 0.5071, 0.5046, 0.6714], ["Sc", 0.773, 0.7195, 0.8061], ["O", 0.1796, 0.3606, 0.9577], ["Hf", 0.0635, 0.534, 0.8174], ["O", 0.424, 0.4152, 0.8393], ["O", 0.5375, 0.2554, 0.7901], ["O", 0.6532, 0.4928, 0.9085], ["O", 0.075, 0.9781, 0.7247], ["O", 0.7722, 0.9406, 0.7244], ["O", 0.7035, 0.3617, 0.676], ["O", 0.2868, 0.1359, 0.6718], ["O", 0.9736, 0.2194, 0.7155], ["O", 0.3077, 0.3573, 0.8948], ["O", 0.6664, 0.3341, 0.9592], ["Sc", 0.6173, 0.9283, 0.8123], ["Sc", 0.5013, 0.3838, 0.8785], ["Hf", 0.1366, 0.6486, 0.6974], ["O", 0.2528, 0.8354, 0.7264], ["O", 0.7091, 0.1362, 0.7875], ["O", 0.9607, 0.339, 0.8457], ["Sc", 0.6985, 0.2672, 0.8191], ["O", 0.243, 0.5355, 0.8411], ["Hf", 0.1882, 0.8694, 0.8187], ["N", 0.7644, 0.8976, 0.787], ["O", 0.9958, 0.8766, 0.8288], ["O", 0.9949, 0.9817, 0.9589], ["O", 0.7568, 0.6836, 0.8518], ["N", 0.8112, 0.9945, 0.8459], ["O", 0.3291, 0.3313, 0.786], ["O", 0.4754, 0.9981, 0.6742], ["Hf", 0.3322, 0.5015, 0.9302], ["Hf", 0.3175, 0.0019, 0.6956], ["O", 0.821, 0.8019, 0.9071], ["O", 0.4027, 0.1807, 0.8991], ["Sc", 0.0701, 0.8074, 0.7507], ["O", 0.4996, 0.8072, 0.7278], ["N", 0.3487, 0.8374, 0.9007], ["O", 0.3139, 0.6459, 0.6719], ["O", 0.8665, 0.1603, 0.9594], ["Hf", 0.3782, 0.5214, 0.8081], ["O", 0.2795, 0.0546, 0.8505], ["Sc", 0.8618, 0.0074, 0.9322], ["O", 0.4533, 0.7043, 0.7849], ["Sc", 0.6213, 0.9517, 0.6973], ["O", 0.4909, 0.5137, 0.9585], ["N", 0.9799, 0.6312, 0.7247], ["O", 0.1722, 0.8246, 0.6713], ["Sc", 0.1951, 0.1254, 0.8857], ["N", 0.9993, 0.5034, 0.9555], ["O", 0.2009, 0.3515, 0.669], ["Hf", 0.1078, 0.3704, 0.7477], ["O", 0.6878, 0.8428, 0.6715], ["O", 0.5089, 0.01, 0.9599], ["O", 0.7627, 0.701, 0.7258], ["O", 0.4484, 0.9398, 0.7766], ["O", 0.6694, 0.834, 0.9572], ["Hf", 0.9944, 0.3321, 0.9336], ["O", 0.6311, 0.0913, 0.8462], ["Hf", 0.7873, 0.1493, 0.8806], ["Sc", 0.1234, 0.1798, 0.6934], ["O", 0.5102, 0.6731, 0.9048], ["O", 0.3611, 0.8742, 0.8394], ["O", 0.6653, 0.4086, 0.7372], ["O", 0.0227, 0.1619, 0.7759], ["O", 0.5388, 0.2601, 0.8481], ["Hf", 0.8295, 0.4833, 0.9297], ["O", 0.6759, 0.129, 0.7259], ["O", 0.9124, 0.3674, 0.7451], ["O", 0.349, 0.1577, 0.9601], ["O", 0.141, 0.1922, 0.8439], ["N", 0.1736, 0.5084, 0.904], ["Hf", 0.9721, 0.0417, 0.8182], ["O", 0.5067, 0.5486, 0.7274], ["O", 0.9948, 0.4703, 0.6736], ["N", 0.9923, 0.1878, 0.8996], ["O", 0.5787, 0.0955, 0.9049], ["O", 0.3919, 0.1302, 0.733], ["N", 0.1556, 0.7163, 0.7866], ["Hf", 0.4454, 0.0412, 0.8701], ["Sc", 0.8277, 0.0865, 0.7564], ["Hf", 0.8583, 0.8566, 0.6963], ["O", 0.0819, 0.9322, 0.896], ["Hf", 0.3641, 0.2167, 0.8184], ["O", 0.9902, 0.011, 0.6681], ["Sc", 0.3502, 0.7133, 0.8661], ["Hf", 0.3456, 0.5039, 0.6982], ["Sc", 0.4924, 0.4061, 0.7556], ["Hf", 0.5409, 0.1213, 0.7586], ["Hf", 0.1234, 0.3526, 0.8703]]}, "definitions": "The barrier for holes is the channel's valence edge less the insulator's, and that for electrons is the insulator's conduction edge less the channel's. By our own rule, the glass's valence edge passes over one filled level for every 20 anions, which in oxides usually puts it 0.2 to 0.7 eV under the highest, and with nitrogen can put it further. Its conduction edge passes over up to as many empty levels that are spread over fewer than ten atoms.", "run_times": ["r²SCAN and HSE06 on the channel's crystal (4 atoms): 11 s on 16 vCPUs (Intel Xeon).", "melt, quench and vibrations of the glass with PET-MAD, 6 runs (105 atoms): 1,985 to 2,296 s each on 4 vCPUs (AMD EPYC).", "r²SCAN relaxation of the glass in the DFT code, 6 runs (105 atoms): 165 to 854 s each on 16 vCPUs (AMD EPYC, Intel Xeon).", "levels of the glass in the DFT code, once with HSE06 and twice with dielectric-dependent PBE0, 6 runs (105 atoms): 443 to 799 s each on 16 vCPUs (AMD EPYC, Intel Xeon).", "melt and quench of the insulator on the channel with PET-MAD, 10 runs (287 atoms): 928 to 1,371 s each on 16 vCPUs (AMD EPYC, Intel Xeon).", "r²SCAN relaxation of the stack in the DFT code, 10 runs (377 atoms): 457 to 1,034 s each on 16 vCPUs (AMD EPYC, Intel Xeon)."]}